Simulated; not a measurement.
{"formula": "C6H5IN2O2", "space_group": "P-1", "property": "band gap", "method": {"name": "HSE06, without phonons or spin–orbit coupling, but for the values that name the coupling", "program": "dft", "known_error": ""}, "notes": ["HSE06's band edges were sought on its k-mesh, at points where the ground state's bands lie at or near their edges, and where its own levels pointed to a narrower gap. So a place that symmetry doesn't fix is usually taken from those bands, and is only rough.", "The change that spin–orbit coupling makes to the gap is from HSE06 made self-consistent with it.", "Coordinates of k are in the reciprocal axes of the conventional cell."], "values": {"band_gap_eV": 2.32, "gap_type": "indirect", "valence_top_at": "near k = (0.16, −0.34, 0.38)", "conduction_bottom_at": "zone-boundary point k = (0.5, 0, 0.5)", "least_direct_gap_eV": 2.38, "least_direct_gap_at": "near k = (0.34, −0.33, 0.26)", "band_gap_with_spin_orbit_eV": 2.31, "least_direct_gap_with_spin_orbit_eV": 2.37}, "structure": {"cell": {"a": 6.287, "b": 7.371, "c": 8.197, "alpha": 73.13, "beta": 85.88, "gamma": 86.13}, "sites": [["C", "2i", 0.0569, 0.1697, 0.1516], ["C", "2i", 0.0642, 0.6661, 0.1897], ["C", "2i", 0.1351, 0.2434, 0.848], ["C", "2i", 0.1444, 0.736, 0.886], ["C", "2i", 0.1981, 0.1633, 0.0132], ["C", "2i", 0.2029, 0.6562, 0.053], ["H", "2i", 0.0505, 0.1359, 0.408], ["H", "2i", 0.1085, 0.606, 0.3203], ["H", "2i", 0.2644, 0.0307, 0.329], ["H", "2i", 0.3547, 0.0937, 0.0361], ["H", "2i", 0.3594, 0.5866, 0.0774], ["O", "2i", 0.2304, 0.2957, 0.5613], ["O", "2i", 0.4683, 0.1653, 0.7432], ["N", "2i", 0.1105, 0.0788, 0.315], ["N", "2i", 0.2871, 0.2336, 0.7087], ["I", "2i", 0.3638, 0.7217, 0.6847]], "relaxed_in": "r²SCAN+rVV10", "starting_structure": "a measured one from the Crystallography Open Database"}, "ground_state": {"method": "r²SCAN+rVV10", "program": "dft", "energy_above_hull_meV_per_atom": 433, "band_gap_eV": 1.55, "band_gap_with_spin_orbit_eV": 1.54, "magnetic_order": "none"}, "run_times": {"this_property": ["HSE06 single point with band energies, 2 runs (32 atoms): 12 s (12 k-points, bands at 4 k-points) and 47 s (24 k-points, bands at 7 k-points) on 16 vCPUs.", "HSE06+SOC single point with band energies (32 atoms, 12 k-points, bands at 4 k-points): 94 s on 16 vCPUs (AMD EPYC).", "Together these used 41 vCPU-minutes."]}}